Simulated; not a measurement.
{"formula": "SrYAgS3", "space_group": "P2_1/m", "property": "electronic permittivity and Born charges", "method": {"name": "HSE06 perturbation theory, with the ions held, on the structure from r²SCAN", "program": "dft", "known_error": "In our tests of HSE06 on 19 crystals without moments, the electronic permittivity was typically 2% from the measured one, and at worst 35% too low."}, "notes": ["The indices and the reflectance, at normal incidence, hold well below the gap and above the vibrations, and the polarisability is by Clausius and Mossotti's relation. A single permittivity is a mean over directions, and the single index and the reflectance follow from the mean electronic permittivity. The principal indices are listed lowest first, and the birefringence is their spread.", "Tensors have x along a and y in the plane of a and b, and a Born tensor is that of the atom at its site's listed position, with a row for each direction of the field. An element's sites are numbered in the structure's order.", "The structure's stability wasn't tested in HSE06.", "The remaining notes are on the crystal's structure and ground state.", "r²SCAN puts Cu's and Ag's filled d levels too high, so such a compound's gap is typically 0.6 to 1.1 eV too narrow, and can close."], "caution": "Some of these results are doubtful; see the notes after them.", "values": {"electronic_permittivity": 5.34, "refractive_index": 2.31, "principal_refractive_indices": [2.223, 2.351, 2.358], "birefringence": 0.135, "reflectance_below_the_gap": 0.157, "electronic_polarisability_Å3_per_formula_unit": 20.1, "electronic_permittivity_tensor": [[5.07, 0, 0.24], [0, 5.56, 0], [0.24, 0, 5.4]], "born_charges_e": [{"site": "Ag", "mean": 0.67, "tensor": [[0.72, 0, -0.02], [0, 0.83, 0], [0.11, 0, 0.46]]}, {"site": "Sr", "mean": 2.77, "tensor": [[2.85, 0, -0.56], [0, 2.57, 0], [-0.43, 0, 2.89]]}, {"site": "Y", "mean": 3.58, "tensor": [[2.91, 0, 1.01], [0, 4.15, 0], [0.76, 0, 3.67]]}, {"site": "S1", "mean": -2.32, "tensor": [[-2.29, 0, 0.01], [0, -2.6, 0], [-0.08, 0, -2.08]]}, {"site": "S2", "mean": -2.5, "tensor": [[-2.6, 0, -0.22], [0, -2.79, 0], [-0.19, 0, -2.11]]}, {"site": "S3", "mean": -2.19, "tensor": [[-1.58, 0, -0.22], [0, -2.15, 0], [-0.18, 0, -2.83]]}]}, "structure": {"cell": {"a": 8.208, "b": 4.027, "c": 8.9, "beta": 104.22}, "sites": [["Ag", "2e", 0.0955, 0.25, 0.0861], ["Sr", "2e", 0.1981, 0.25, 0.7373], ["Y", "2e", 0.6732, 0.25, 0.6651], ["S", "2e", 0.1042, 0.25, 0.3708], ["S", "2e", 0.5606, 0.25, 0.346], ["S", "2e", 0.7456, 0.25, 0.986]], "relaxed_in": "r²SCAN", "starting_structure": "a calculated one from the Alexandria database"}, "ground_state": {"method": "r²SCAN", "program": "dft", "energy_above_hull_meV_per_atom": 22, "magnetic_order": "none"}, "notes_on_the_results": {"notes": ["Where the gap without exact exchange is narrow or closed, as it is here, HSE06's electronic permittivity can be far off.", "The remaining notes are on the crystal's structure and ground state.", "Another structure of this formula, one from OQMD in space group C2/m, lies 19 meV per atom below the crystal."]}, "run_times": {"this_property": ["HSE06 single point (12 atoms, 30 k-points): 20 s on 16 vCPUs (Intel Xeon).", "HSE06 DFPT permittivity and Born charges with their ground state (12 atoms, 30 k-points, further k-points of its own for the field's response): 5.5 min on 32 vCPUs (Intel Xeon).", "Together these used 3.0 vCPU-hours."]}}